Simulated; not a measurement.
{"molecule": "ZnCl(OEt)", "what": "The cross section and rate for the ionisation of chloro(ethoxo)zinc by electrons, with its polarisability, in the gas", "formula": "C2H5ClOZn", "ligands": {"OEt": "ethoxo"}, "about": "Each species is calculated as one molecule in vacuum, in its lowest form found. Molecules are chosen to fill series, and some have never been made.", "series": ["The ions of MCl(OEt), in the gas", "The ions of Zn(OEt)X, in the gas", "The ions of ZnClX, in the gas", "The ions of ZnCl₂₋ₙ(OEt)ₙ, in the gas"], "method": {"structure": "The lowest form found of the neutral, a singlet, from starts that the learned potential OrbMol-v2 proposed. It was relaxed in ωB97X-D3(BJ), in PySCF.", "cross_section": "The binary-encounter-Bethe (BEB) model of Kim and Rudd (Phys. Rev. A 50, 3954), a formula with no fitted constant, on the binding and kinetic energies of Hartree–Fock orbitals from PySCF 2.15.1. Those are in def2-TZVP. The level with the largest share (97%) of the orbital that ωB97X-D3(BJ)'s ion lacks is moved to ωB97M-V's vertical ionisation energy, as is any that lies above that, and the others keep Hartree–Fock's energies, which are often too deep. The rates depend strongly on those levels, so they're rougher than the peak. It's the total over all the ions that a collision gives, but leaves out excitation followed by autoionisation. Orbitals of like energies are listed together. Atoms beyond Ne have that basis uncontracted, and SBKJC core potentials, after Huo and Kim (Chem. Phys. Lett. 319, 576). Ionisation from those cores is left out.", "on_G₀W₀'s_levels": "The same sum, on ωB97X-D3(BJ)'s orbitals in that basis, with their binding energies from PySCF's G₀W₀ (density-fitted, by analytic continuation), and with no level moved. Each estimates a band of the photoelectron spectrum, without spin–orbit coupling, though beyond about 20 eV a real band often breaks up into satellites. Levels that DFT puts deeper than 40 eV only keep DFT's energies, and are marked so. A level's make-up is Löwdin's, in the free atoms' orbitals.", "dipole_and_polarisability": "ωB97M-V without its VV10 term, in PySCF, with all electrons in x2c-TZVPPall and diffuse functions. The polarisability is the electronic part alone, from the dipole in small static fields."}, "checks_against_measurements": ["On 13 measured peak cross sections of main-group molecules (etchants, CO2 and halides of Si, Ga, Ge and Sn), BEB on Hartree–Fock's levels is off by a mean of 1.54 Å² (20.6%), and it misses the limits that were set beforehand (20% in values, 50% in their differences, and 85% of those with the right sign). Its mean signed error is -9.8%, and its largest is 3.71 Å². Its differences between related molecules are 38% off, and 10 of the 11 that are clearly not zero have the right sign. On those 13, BEB on G₀W₀'s levels is off by 22.7%, and misses the limits too. On 7 more (alcohols, oxides of nitrogen and C2H2), which are too few to judge, the two are off by 12.5% and 20.6%, or 16.1% and 19.5% with a rough value for SiMe4.", "The rates, and the cross sections away from the peak, aren't checked.", "On 240 measured photoelectron bands up to 20 eV, of 50 small closed-shell molecules with no metal (matched in order), G₀W₀ is off by a mean of 0.24 eV (1.6%) and at most 1.0 eV, which passes the limit of 3% that was set beforehand. On 58 measured first bands of closed shells, many with heavy atoms, G₀W₀ is off by a mean of 0.15 eV (1.3%) and at most 0.5 eV, which passes the limit of 3% that was set beforehand. Radicals' aren't checked.", "On 16 measured polarisabilities (of hydrides, halides, three metallocenes and OsO4), ωB97M-V is off by a mean of 0.31 Å³ (3.6%), which passes the limit of 6% that was set beforehand, as do its trends. It had no case like this one, so this counts as unchecked."], "vertical_ionisation_energy_eV": {"ωB97M-V": 9.87, "PBE0-D3(BJ)": 9.68, "r²SCAN-D4": 9.49, "B2GP-PLYP-D3(BJ)": 10.01, "CCSD(T)": 10.05}, "Hartree–Fock_orbitals_[binding_eV,kinetic_eV,electrons]": [[11.4, 54.8, 2, "moved to the ionisation energy"], [11.8, 55.3, 2], [12.3, 26.1, 4], [13.7, 31.3, 2], [14.5, 34.9, 4], [15.8, 56.2, 2], [16.8, 39.3, 2], [17.5, 29.5, 2], [21.9, 176.6, 2], [22.9, 296.4, 8], [23.3, 139.2, 2], [27.6, 41.3, 2], [29.0, 21.3, 2], [35.5, 69.8, 2], [107.4, 151.1, 6], [159.6, 79.1, 2], [306.2, 436.0, 4], [558.5, 794.5, 2]], "BEB_cross_section_Å²": {"10 eV": 0.0114, "12 eV": 0.218, "15 eV": 1.3, "20 eV": 3.85, "30 eV": 7.67, "50 eV": 11.2, "70 eV": 12.1, "100 eV": 12.1, "200 eV": 10.1, "500 eV": 6.3, "1000 eV": 3.96}, "its_peak": {"eV": 82, "Å²": 12.2}, "BEB_rate_coefficient_for_Maxwellian_electrons_m³_per_s": {"kT = 2 eV": {"value": 2e-16, "with_the_methods'_highest_and_lowest_ionisation_energies": [1.9e-16, 2.2e-16]}, "kT = 3 eV": {"value": 1.8e-15, "with_the_methods'_highest_and_lowest_ionisation_energies": [1.8e-15, 2e-15]}, "kT = 5 eV": {"value": 1.3e-14, "with_the_methods'_highest_and_lowest_ionisation_energies": [1.3e-14, 1.4e-14]}, "kT = 10 eV": {"value": 7.6e-14, "with_the_methods'_highest_and_lowest_ionisation_energies": [7.6e-14, 7.8e-14]}}, "on_G₀W₀'s_levels": {"G₀W₀_levels_[binding_eV,kinetic_eV,electrons,make-up]": [[10.2, 61.9, 2, "69% O 2p"], [10.7, 60.5, 2, "64% O 2p"], [11.8, 29.1, 4, "94% Cl 3p"], [13.1, 38.4, 2, "62% Cl 3p"], [13.7, 35.4, 4, "43% C 2p, 30% H 1s"], [14.6, 76.3, 2, "38% C 2p, 36% O 2p"], [15.6, 51.6, 2, "50% C 2p"], [16.3, 35.4, 2, "59% C 2p, 26% H 1s"], [18.2, 268.8, 6, "88% Zn 3d"], [18.2, 297.1, 4, "97% Zn 3d"], [20.7, 54.7, 2, "29% C 2s, 27% H 1s"], [24.3, 42.0, 2, "50% C 2s, 27% H 1s"], [24.7, 18.6, 2, "91% Cl 3s"], [30.2, 69.6, 2, "64% O 2s"], [91.6, 150.4, 6, "100% Zn 3p", "DFT's"], [138.8, 78.7, 2, "100% Zn 3s", "DFT's"], [280.3, 435.5, 4, "99% C 1s", "DFT's"], [522.4, 793.9, 2, "100% O 1s", "DFT's"]], "BEB_cross_section_Å²": {"12 eV": 0.281, "15 eV": 1.6, "20 eV": 4.39, "30 eV": 8.59, "50 eV": 12.3, "70 eV": 13.4, "100 eV": 13.3, "200 eV": 11.2, "500 eV": 7.01, "1000 eV": 4.41}, "its_peak": {"eV": 82, "Å²": 13.5}, "BEB_rate_coefficient_for_Maxwellian_electrons_m³_per_s": {"kT = 2 eV": 2.3e-16, "kT = 3 eV": 2.2e-15, "kT = 5 eV": 1.5e-14, "kT = 10 eV": 8.6e-14}, "agreement": "Its first level, at 10.20 eV, is 3% above ωB97M-V's vertical ionisation energy. Its peak is 10% above that on Hartree–Fock's levels, and its rate at kT = 3 eV is 17% above theirs."}, "in_ωB97M-V": {"dipole_moment_D": 1.98, "mean_polarisability_Å³": 9.86}, "atoms_in_ωB97X-D3(BJ)_Å": "Zn 0.000 0.000 0.000; Cl -0.702 0.589 1.875; C 2.798 -0.446 -0.849; C 1.826 -0.698 -1.992; O 0.477 -0.502 -1.628; H 3.835 -0.605 -1.156; H 2.593 -1.125 -0.012; H 2.714 0.589 -0.494; H 1.946 -1.728 -2.352; H 2.066 -0.031 -2.829", "run_times": ["ωB97X-D3(BJ) relaxations of a neutral species, with its vibrations, and its single points in four functionals and with spin–orbit coupling, and its ions at that structure, its Hartree–Fock orbitals and its dipole in small fields, in PySCF (10 atoms): 769 s on 4 vCPUs (AMD EPYC).", "ωB97X-D3(BJ) single points of a neutral and its cation, with the neutral's Hartree–Fock orbitals and G0W0 levels, in PySCF (10 atoms): 98 s on 4 vCPUs (AMD EPYC)."]}